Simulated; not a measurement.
{"formula": "Mg2Ge2As3P", "space_group": "C2", "property": "spontaneous polarisation and its reversal", "method": {"name": "r²SCAN, with a search for a non-polar structure from which the Berry phase could be followed, at 0 K", "program": "The DFT code, with our own scripts for that search", "known_error": "The error of these figures isn't known, since our tests against measurement counted no such run."}, "notes": ["Of six far references that were found, DFT was given only the one that a learned potential, PET-OMat, chose after relaxing each itself. No value here is the potential's.", "References were sought only in the crystal's primitive cell. An antipolar order that needs a larger cell wasn't tried, and could lie far lower, even below the crystal.", "The search can miss a real ferroelectric, as in our tests it did NaNO₂, which reverses by turning its groups.", "The remaining notes are on the crystal's structure and ground state.", "The gap in r²SCAN is typically 20 to 30% too narrow, by our tests."], "caution": "Some of these results are doubtful; see the notes after them.", "structure": {"cell": {"a": 12.411, "b": 5.931, "c": 5.892, "beta": 117.86}, "sites": [["Mg", "4c", 0.1209, 0, 0.8637], ["Ge", "4c", 0.1235, 0.488, 0.3786], ["As", "2a", 0, 0.7149, 0], ["As", "4c", 0.2501, 0.7412, 0.727], ["P", "2b", 0, 0.2741, 0.5]], "relaxed_in": "r²SCAN", "starting_structure": "a calculated one from the Open Quantum Materials Database"}, "values": {"spontaneous_polarisation_μC_per_cm2": null, "switching_barrier_upper_bound_meV_per_atom": null, "polar_well_depth_upper_bound_meV_per_atom": null, "ideal_switching_field_upper_bound_MV_per_cm": null}, "ground_state": {"method": "r²SCAN", "program": "dft", "energy_above_hull_meV_per_atom": 12, "magnetic_order": "none"}, "notes_on_the_results": {"notes": ["This run failed a check, so its figures are only in these notes, as calculated, and aren't given as values. The non-polar structure that was found is so distant that, without a firm path to it, it says little of the polar well.", "No polarisation or barrier is given. The reference is a non-polar structure halfway to the reversed crystal, but it has no gap, or one under 0.15 eV, in r²SCAN (whose gaps are usually too narrow). Each atom is taken straight to a nearby place of its kind in the reversed copy, so routes on which a group turns far, and most on which layers slide, aren't tried.", "Relaxed with its symmetry held, the reference has space group Immm, and came out 486 meV per atom above the crystal.", "With its own axes and origin, it has a = 4.824 Å, b = 4.862 Å and c = 13.7 Å, with Mg at 4i (0, 0, 0.1125), Ge at 4i (0, 0, 0.3982), As at 2b (0, 0.5, 0.5), As at 4j (0.5, 0, 0.2001) and P at 2d (0.5, 0, 0.5).", "The reference lies so high that it says little of how firmly the crystal is polar, and no depth is given for the polar well.", "The search found only far references, which take a large shear, or a shift of over 1.2 Å for some atom or 0.56 Å as a root mean square. A real crystal may well not switch by so long a route."]}, "run_times": {"this_property": ["The learned potential PET-OMat, screening of polarisation-switching paths (8 atoms, 6 paths): 28 s on 4 vCPUs (AMD EPYC).", "r²SCAN relaxation (8 atoms, 72 k-points, 13 steps): 36 s on 4 vCPUs (Intel Xeon).", "r²SCAN relaxation, 2 runs (8 atoms): 8 s (240 k-points, 8 steps) and 18 s (576 k-points, 7 steps) on 16 vCPUs.", "Together these used 11 vCPU-minutes."]}}